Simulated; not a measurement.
{"formula": "C10H12N8S2Zn", "space_group": "C2/c", "property": "electric field gradients and quadrupole couplings", "method": {"name": "r²SCAN+rVV10", "program": "dft", "known_error": "In our tests on 74 crystals, 83 quadrupole couplings of various elements lay typically 10% from the measured ones, and within 25% four times in five, though small ones can be far off."}, "notes": ["The gradients are for atoms at rest. Vzz is the tensor's principal value of largest size. A coupling is the size of eQVzz/h, for the isotope's tabulated quadrupole moment Q (Stone, IAEA, INDC(NDS)-0833, 2021). A site's number counts its element's sites in the structure's order.", "Our tests had no ²H, and no ¹⁴N in a molecule. Where water or a CH₃, NH₃ or NH₄ group turns, a measured coupling is an average, and can be far smaller.", "The remaining notes are on the crystal's structure and ground state.", "The gap in r²SCAN+rVV10 is typically 20 to 30% too narrow, by our tests."], "caution": "Some of these results are doubtful; see the notes after them.", "values": {"sites": {"Zn": {"Vzz_1e21_V_per_m2": -3.3, "asymmetry": 0.4, "isotope": "67Zn", "quadrupole_coupling_size_MHz": 9.73, "highest_NQR_line_MHz": 2.83}, "C1": {"Vzz_1e21_V_per_m2": -3.45, "asymmetry": 0.01}, "C2": {"Vzz_1e21_V_per_m2": -2.11, "asymmetry": 0.3}, "C3": {"Vzz_1e21_V_per_m2": -2.6, "asymmetry": 0.39}, "C4": {"Vzz_1e21_V_per_m2": 3.88, "asymmetry": 0.23}, "C5": {"Vzz_1e21_V_per_m2": 0.79, "asymmetry": 0.93}, "N1": {"Vzz_1e21_V_per_m2": -1.13, "asymmetry": 0.17, "Vzz_axis": "towards a neighbouring C", "isotope": "14N", "quadrupole_coupling_size_MHz": 0.561, "highest_NQR_line_MHz": 0.444}, "N2": {"Vzz_1e21_V_per_m2": -4.67, "asymmetry": 0.61, "Vzz_axis": "at 53° to its shortest bond (to C)", "isotope": "14N", "quadrupole_coupling_size_MHz": 2.31, "highest_NQR_line_MHz": 2.08}, "N3": {"Vzz_1e21_V_per_m2": -5.27, "asymmetry": 0.76, "Vzz_axis": "at 89° to its shortest bond (to C)", "isotope": "14N", "quadrupole_coupling_size_MHz": 2.6, "highest_NQR_line_MHz": 2.45}, "N4": {"Vzz_1e21_V_per_m2": -9.15, "asymmetry": 0.74, "Vzz_axis": "at 33° to its shortest bond (to C)", "isotope": "14N", "quadrupole_coupling_size_MHz": 4.52, "highest_NQR_line_MHz": 4.23}, "H1": {"Vzz_1e21_V_per_m2": 2.77, "asymmetry": 0.09, "isotope": "2H", "quadrupole_coupling_size_MHz": 0.192, "highest_NQR_line_MHz": 0.148}, "H2": {"Vzz_1e21_V_per_m2": 2.64, "asymmetry": 0.07, "isotope": "2H", "quadrupole_coupling_size_MHz": 0.182, "highest_NQR_line_MHz": 0.14}, "H3": {"Vzz_1e21_V_per_m2": 2.69, "asymmetry": 0.08, "isotope": "2H", "quadrupole_coupling_size_MHz": 0.186, "highest_NQR_line_MHz": 0.143}, "H4": {"Vzz_1e21_V_per_m2": 2.7, "asymmetry": 0.09, "isotope": "2H", "quadrupole_coupling_size_MHz": 0.187, "highest_NQR_line_MHz": 0.145}, "H5": {"Vzz_1e21_V_per_m2": 2.67, "asymmetry": 0.03, "isotope": "2H", "quadrupole_coupling_size_MHz": 0.185, "highest_NQR_line_MHz": 0.14}, "H6": {"Vzz_1e21_V_per_m2": 2.73, "asymmetry": 0.05, "isotope": "2H", "quadrupole_coupling_size_MHz": 0.189, "highest_NQR_line_MHz": 0.144}, "S": {"Vzz_1e21_V_per_m2": 20.2, "asymmetry": 0.03, "isotope": "33S", "quadrupole_coupling_size_MHz": 33.9, "highest_NQR_line_MHz": 17.0}}}, "structure": {"cell": {"a": 14.038, "b": 5.654, "c": 19.77, "beta": 102.55}, "sites": [["Zn", "4e", 0, 0.2312, 0.25], ["C", "8f", 0.0808, 0.042, 0.6398], ["C", "8f", 0.0907, 0.4219, 0.8571], ["C", "8f", 0.1731, 0.4254, 0.7786], ["C", "8f", 0.1729, 0.0717, 0.9233], ["C", "8f", 0.24, 0.3587, 0.02], ["N", "8f", 0.0512, 0.0661, 0.1818], ["N", "8f", 0.1003, 0.4594, 0.3007], ["N", "8f", 0.1546, 0.245, 0.8676], ["N", "8f", 0.2082, 0.245, 0.8183], ["H", "8f", 0.0382, 0.4557, 0.8886], ["H", "8f", 0.1066, 0.059, 0.9435], ["H", "8f", 0.1856, 0.0965, 0.3998], ["H", "8f", 0.1998, 0.5219, 0.2335], ["H", "8f", 0.1767, 0.3287, 0.0429], ["H", "8f", 0.2234, 0.5102, 0.9849], ["S", "8f", 0.1183, 0.1972, 0.5826]], "relaxed_in": "r²SCAN+rVV10", "starting_structure": "a measured one from the Crystallography Open Database"}, "ground_state": {"method": "r²SCAN+rVV10", "program": "dft", "energy_above_hull_meV_per_atom": 212, "magnetic_order": "none"}, "notes_on_the_results": {"notes": ["By Löwdin's projections, N2's p orbital along the axis of Vzz holds 1.56 electrons, and the two across it 1.25 each on average; N3's p orbital along the axis of Vzz holds 1.43 electrons, and the two across it 1.15 each on average; N4's p orbital along the axis of Vzz holds 1.54 electrons, and the two across it 1.11 each on average. These counts move charge from anions to cations, so they compare only between sites with like neighbours, and to about 0.03 electron. In our tests such counts followed large changes of a gradient, but not always those of about 10%.", "Where the asymmetry is near 1, Vzz's sign and axis say little.", "The remaining notes are on the crystal's structure and ground state.", "Its volume ends 6% smaller and its cell's a ends 8% shorter than in the measured structure from which it began. The calculation leaves out thermal and zero-point expansion."]}, "run_times": {"this_property": ["r²SCAN+rVV10 single point with electric field gradients (66 atoms, 54 k-points): 28 s on 16 vCPUs (AMD EPYC).", "r²SCAN+rVV10 single point (66 atoms, 54 k-points): 52 s on 16 vCPUs (AMD EPYC).", "Together these used 21 vCPU-minutes."]}}